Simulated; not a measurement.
{"formula": "Zr12PtIn3", "space_group": "P4/mmm", "property": "optical response and colour of a metal", "method": {"name": "r²SCAN", "program": "dft", "known_error": "In our tests on 21 metals, its reflectance near 633 nm missed the measured one by 4 percentage points in the median, but by 19 to 28 in copper, TiN and AuAl₂, and in an earlier test by 38 in VN."}, "notes": ["The spectrum is that of independent particles, without local fields or spin–orbit coupling. The free electrons' damping isn't calculated, but taken as 0.1 eV. The transitions between bands are smeared by 0.1 eV, and their lifetimes, which would smooth peaks and dips, are left out.", "A reflectance is a flat surface's at normal incidence, and the colour is that of its mirror reflection in daylight. They and ε are means over polarisations. The film is free-standing and has that mean ε, and the sunlight is AM1.5G. The sphere is far smaller than the wavelength, and a value for a range is a mean over photon energy.", "The lowest plasmon is taken as the first energy at which ε₁ rises through zero with an ε₂ under 2, or under 5 if that zero is sharp. The strongest peak of energy loss can lie far higher. Over 8 eV ε₁ often grazes zero, so the plasmon can be many eV wide, and another zero could have counted. Its energy hasn't been tested against measurement."], "structure": {"cell": {"a": 4.428, "c": 17.751}, "sites": [["Zr", "1a", 0, 0, 0], ["Zr", "1b", 0, 0, 0.5], ["Zr", "2g", 0, 0, 0.2447], ["Zr", "4i", 0, 0.5, 0.1181], ["Zr", "4i", 0, 0.5, 0.3737], ["Pt", "1c", 0.5, 0.5, 0], ["In", "1d", 0.5, 0.5, 0.5], ["In", "2h", 0.5, 0.5, 0.2449]], "relaxed_in": "r²SCAN", "starting_structure": "a calculated one from the Alexandria database"}, "values": {"unscreened_plasma_energy_of_free_electrons_eV": 2.72, "least_unscreened_plasma_energy_over_polarisations_eV": 2.31, "polarisation_of_plasmon_and_onset": "across c", "lowest_plasmon_eV": 15.89, "interband_onset_eV": null, "reflectance_percent": {"450 nm": 51, "550 nm": 57, "633 nm": 61, "650 nm": 62}, "permittivity_at_633_nm": {"ε1": -6.8, "ε2": 20}, "interband_ε2": {"0.5 eV": 84, "0.75 eV": 71, "1 eV": 54, "1.25 eV": 40, "1.5 eV": 30, "2 eV": 19, "3 eV": 13, "5 eV": 6.7}, "plasmonic_quality_−ε1/ε2_at_633_nm": 0.35, "colour_CIELAB": {"L*": 81, "a*": 0, "b*": 5, "C*": 5}, "sunlight_absorbed_by_an_opaque_piece_percent": 37, "daylight_through_a_10_nm_film_percent": 24, "width_of_hyperbolic_range_eV": 0.0, "absorption_of_a_small_sphere_in_water_um2_per_um3": {"400 to 700 nm": 17, "700 to 1350 nm": 4.1}, "mean_interband_ε2_from_800_to_2500_nm": 55}, "ground_state": {"method": "r²SCAN", "program": "dft", "energy_above_hull_meV_per_atom": 54, "magnetic_order": "none"}, "notes_on_the_results": {"notes": ["The free electrons' plasma energy is 2.72 eV (2.9 across c and 2.3 along c). The plasmon is given for light polarised across c, where the crystal conducts best. With the transitions between bands, the lowest plasmon lies at 15.89 eV, where that polarisation's ε₁ rises through zero and ε₂, with the free electrons' part, is 0.61.", "Up to 8 eV, the mean ε₂ of the transitions between bands has a local peak of 8.4 at 7.0 eV. For light polarised across c, the ε₂ of the transitions between bands is already over 1 at 0.3 eV, the lowest energy that is looked at, so no onset is given. A clear window, in which it stays under 1 just above the plasmon, is looked for only where the plasmon lies under 5 eV.", "The absorption of a small sphere of it in water has no strong, clear peak between 0.5 and 5 eV, but rises to 77 μm² per μm³ by 5 eV. The sphere's plasmon needs ε₁ near −3.5 and a small ε₂.", "From 6.20 eV to 6.45 eV, ε₁ is negative for one polarisation and positive for another, and that is the widest of several such stretches. But to count as hyperbolic it has to be larger in size than ε₂ in both, and no such range is 0.05 eV wide. Within that stretch it comes nearest at 6.32 eV, where ε is −0.42 + 6.7i across c and 0.66 + 6.7i along c."]}, "run_times": {"this_property": ["r²SCAN single point with independent-particle optics (16 atoms, 196 k-points, 98-point k-mesh for the optics, 266 bands, k·p interpolation between the k-points): 2.5 min on 4 vCPUs (Intel Xeon)."]}}